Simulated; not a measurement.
{"formula": "Ca2ZnBiSb", "space_group": "Pmmn", "property": "band gap", "method": {"name": "HSE06, without phonons or spin–orbit coupling, but for the values that name the coupling", "program": "dft", "known_error": "In our tests on 27 semiconductors to which it gave under 1 eV, HSE06 missed the measured gap by 0.2 eV on average."}, "notes": ["HSE06's band edges were sought on its k-mesh, at points where the ground state's bands lie at or near their edges, and where its own levels pointed to a narrower gap. So a place that symmetry doesn't fix is usually taken from those bands, and is only rough.", "The change that spin–orbit coupling makes to the gap is from HSE06 made self-consistent with it.", "In our tests on 16 gaps under 4 eV, HSE06 with the coupling was 0.2 eV narrower than measured on average, and it can be 1 eV narrower in an ionic crystal.", "Coordinates of k are in the reciprocal axes of the conventional cell."], "caution": "Some of these results are doubtful; see the notes after them.", "structure": {"origin_choice": 2, "cell": {"a": 4.529, "b": 8.059, "c": 7.843}, "sites": [["Ca", "4e", 0.25, 0.5088, 0.2242], ["Zn", "2a", 0.25, 0.25, 0.5887], ["Bi", "2b", 0.25, 0.75, 0.6039], ["Sb", "2a", 0.25, 0.25, 0.9191]], "relaxed_in": "r²SCAN+rVV10", "starting_structure": "a calculated one from the Alexandria database"}, "values": {"band_gap_eV": 0.28, "gap_type": "indirect, but nearly direct", "valence_top_at": "Γ", "conduction_bottom_at": "near k = (0, 0, 0.11)", "least_direct_gap_eV": 0.3, "least_direct_gap_at": "Γ", "band_gap_with_spin_orbit_eV": 0.17, "gap_type_with_spin_orbit": "indirect", "least_direct_gap_with_spin_orbit_eV": 0.26}, "ground_state": {"method": "r²SCAN+rVV10", "program": "dft", "energy_above_hull_meV_per_atom": 10, "band_gap_eV": 0.1, "band_gap_with_spin_orbit_eV": 0.0, "magnetic_order": "none"}, "notes_on_the_results": {"notes": ["At their nearest, the two edges' k-points lie 0.09 Å⁻¹ apart.", "In so narrow a gap the coupling may have inverted the bands, which this calculation doesn't check."]}, "run_times": {"this_property": ["HSE06 single point with band energies, 9 runs (10 atoms): from 14 s (16 k-points, bands at 4 k-points) to 36 s (54 k-points, bands at 4 k-points) on 16 vCPUs, summing to 3.4 min.", "HSE06+SOC single point with band energies, 4 runs (10 atoms, 45 k-points): from 87 s (bands at 2 k-points) to 2.4 min (bands at 12 k-points) on 32 vCPUs, summing to 7.8 min.", "Together these used 5.1 vCPU-hours."]}}